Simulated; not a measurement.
{"formula": "Ag3Sn2Ge3P6", "space_group": "I-43m", "property": "thermal expansion", "method": {"name": "the quasi-harmonic approximation to first order (Grüneisen's relation), by finite displacements in r²SCAN", "program": "The DFT code for the forces and stresses, with our own scripts for the phonons and their sums", "known_error": "In our test of r²SCAN on 31 insulators without moments, mostly simple and all bonded in three dimensions, the mean coefficient near 300 K was typically 9% from the measured one, and nine in ten were within 20%."}, "notes": ["The phonons are frozen waves at one special wavevector, in a supercell of 56 atoms, with the crystal pulled and pushed by up to 0.8%.", "The modes and the stiffness are kept as at 0 K, so above 300 K a real crystal's coefficient usually rises further than these do.", "The full quasi-harmonic approximation, which lets the crystal soften as it swells, tends to overshoot in insulators. Here the full approximation takes each frequency as a straight line in the strain. In our test on seven cubic crystals, a fifth to a third of its rise over the first-order value came from that simplification.", "In our test, a finer set of wavevectors typically moved the Grüneisen parameter of a group of modes by under 0.1, but by up to 0.4, and its mean frequency by up to 6%.", "The listed modes are at the volume of 0 K, and their Grüneisen parameters are for pressure from all sides. A single mode's is less sure than a group's, above all at a low frequency.", "Left out are defects, melting and other changes of phase, and any anharmonicity beyond the modes' shift with strain.", "A mean coefficient is over the directions, and at one temperature unless a range is named. The bulk moduli are Reuss's bound. Those at 0 and 300 K are the static lattice's at those temperatures' volumes, so they have only the softening that comes from swelling. The modes are grouped by frequency, and their Grüneisen parameters are weighted by heat capacity. Those, the thermal pressures and any compliances are at the volume of 0 K with zero-point motion, and the mean coefficient is the thermal pressure over three times the modulus there.", "The values leave out spin–orbit coupling."], "caution": "The crystal's structure or ground state is in some doubt; see the notes after the results.", "values": {"mean_linear_expansion_at_300_K_1e-6_per_K": 11.2, "mean_linear_expansion_by_temperature_1e-6_per_K": {"100 K": 7.6, "200 K": 10.3, "300 K": 11.2, "400 K": 11.6, "500 K": 11.8, "700 K": 11.9, "1000 K": 12.0, "1300 K": 12.1}, "mean_linear_expansion_from_300_to_1000_K_1e-6_per_K": 11.8, "fully_quasi_harmonic_expansion_at_300_K_1e-6_per_K": 11.9, "mean_gruneisen_parameter_at_300_K": 1.29, "mean_frequency_by_third_of_the_modes_cm-1": {"lowest": 77, "middle": 179, "highest": 343}, "gruneisen_parameter_by_third_of_the_modes": {"lowest": 1.6, "middle": 1.2, "highest": 1.1}, "part_of_mean_expansion_by_third_of_the_modes_1e-6_per_K": {"lowest": 5.0, "middle": 3.5, "highest": 2.7}, "thermal_pressure_at_300_K_MPa_per_K": 2.3, "zero_point_swelling_percent_of_volume": 0.46, "volume_at_300_K_Å3_per_atom": 21.17, "density_at_300_K_g_per_cm3": 5.41, "static_bulk_modulus_GPa": 70, "bulk_modulus_at_0_K_GPa": 69, "bulk_modulus_at_300_K_GPa": 67, "heat_capacity_at_constant_pressure_at_300_K_J_per_K_mol_atoms": 22.9, "specific_heat_at_300_K_J_per_g_K": 0.333, "calculated_wavevectors": [{"at": "H", "modes_as_cm-1_and_gruneisen_parameter": [[50, 3.7], [50, 3.7], [50, 3.7], [50, 2.7], [50, 2.7], [50, 2.7], [68, 0.6], [68, 0.6], [68, 0.6], [68, 1.8], [68, 1.8], [70, 1.8], [70, 1.8], [70, 1.8], [77, 1.4], [77, 1.4], [77, 1.4], [79, 0.1], [79, 0.1], [79, 0.1], [99, 1.2], [99, 1.2], [99, 1.2], [100, 0.4], [100, 0.4], [108, 1.3], [110, 2.0], [110, 2.0], [110, 2.0], [112, 2.5], [112, 2.5], [112, 2.5], [115, 1.4], [115, 1.4], [116, 0.5], [116, 0.5], [116, 0.5], [129, 2.1], [141, 1.3], [141, 1.3], [141, 1.3], [165, 0.8], [165, 0.8], [165, 0.8], [169, 0.4], [169, 0.4], [169, 0.4], [186, 1.06], [279, 1.22], [279, 1.22], [279, 1.22], [280, 0.89], [280, 0.89], [280, 0.89], [288, 1.03], [288, 1.03], [288, 1.03], [289, 1.49], [289, 1.49], [322, 0.68], [322, 0.68], [325, 1.06], [325, 1.06], [325, 1.06], [326, 0.98], [337, 0.81], [341, 1.09], [341, 1.09], [341, 1.09], [350, 1.11], [350, 1.11], [350, 1.11], [357, 1.07], [357, 1.07], [357, 1.07], [360, 1.14], [368, 0.99], [368, 0.99], [368, 0.99], [368, 0.98], [368, 0.98], [372, 1.08], [372, 1.08], [372, 1.08]]}]}, "measured": ["Measured: volume 20.26 Å³/atom (diffraction)."], "structure": {"cell": {"a": 10.541}, "sites": [["Ag", "12e", 0.1941, 0, 0], ["Sn", "8c", 0.2064, 0.2064, 0.2064], ["Ge", "12d", 0.25, 0.5, 0], ["P", "24g", 0.1253, 0.1253, 0.6341]], "relaxed_in": "r²SCAN", "starting_structure": "a measured one from the Crystallography Open Database"}, "ground_state": {"method": "r²SCAN", "program": "dft", "energy_above_hull_meV_per_atom": 0, "magnetic_order": "none"}, "notes_on_the_results": {"notes": ["The wavevectors were chosen by the learned potentials PET-OMAD and PET-MAD, which give 10.1 and 11.9 × 10⁻⁶/K for the mean coefficient at 300 K, on structures that the potentials relaxed and DFT didn't. In our tests on smaller cells such a set typically missed a denser one's mean coefficient by 1%, and one time in ten by 4%.", "No mode at these wavevectors has a negative Grüneisen parameter.", "In DFT the crystal has no imaginary mode at the wavevectors that were calculated for these numbers, near the volume that zero-point motion gives it. It is stable throughout the zone in the learned potentials PET-OMAD, PET-MAD and PET-OMat, on structures that the potentials relaxed and DFT didn't.", "A separate calculation of its harmonic spectrum, by frozen waves, found no imaginary mode at its own wavevectors.", "The remaining notes are on the crystal's structure and ground state.", "The ground state's band edges weren't searched for again with spin–orbit coupling, so its gap with that may be too wide.", "In r²SCAN, a gap as narrow as this crystal's is often half the real one, or less."]}, "run_times": {"this_property": ["The learned potential PET-OMAD, relaxation, and quasi-harmonic phonons in supercells (28-atom unit cell): 2.2 min on 4 vCPUs (Intel Xeon).", "The learned potential PET-MAD, relaxation, and quasi-harmonic phonons in supercells (28-atom unit cell): 2.8 min on 4 vCPUs (Intel Xeon).", "The learned potential PET-OMat, relaxation, and quasi-harmonic phonons in supercells (28-atom unit cell): 2.2 min on 4 vCPUs (Intel Xeon).", "r²SCAN single point, 14 runs (28 atoms, 5×5×5 k-mesh): 39 to 61 s each on 4 vCPUs (AMD EPYC), summing to 11 min.", "r²SCAN single point, 10 runs (56 atoms, 48 k-points): 94 s to 2.6 min each on 16 vCPUs (AMD EPYC), summing to 22 min.", "Together these used 7.1 vCPU-hours."]}}